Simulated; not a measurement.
{"formula": "YAg2", "space_group": "I4/mmm", "property": "the formation energy and the cohesive energy", "method": {"name": "the RPA on formation and cohesion, starting from the crystal as relaxed in r²SCAN", "program": "VASP 6.6.1", "as_run": ["VASP calculated the energy by the RPA, with exact exchange, on r²SCAN's orbitals, for the structure that r²SCAN relaxed, and moved no atom."], "by_quantity": ["formation energy, cohesive energy: RPA"], "in_general": "Exact exchange plus correlation in the random-phase approximation (RPA), on r²SCAN's orbitals, for the relaxed crystal, its elements and most free atoms, without vibrations. It takes metals and magnets. In our tests it missed 41 measured formation enthalpies by 0.05 eV per atom on average, and r²SCAN by 0.07. Twelve light insulators' cohesive energies were 0.1 to 0.4 eV per atom below the measurements in Goldzak et al. (2022). VASP gives the exchange and correlation energies. In a second check, our DFT code repeats them for the crystal and most elements, but no free atom. Our own scripts combine and extrapolate runs with several cutoffs, k-meshes, boxes and frozen cores.", "caveats": ["The error is judged from the changes with the k-mesh and from tests against a second program. The cohesive energy's error also has an allowance for the free atoms, which is largest, and partly a guess, for an open d shell. Both errors leave out the RPA's own error.", "The RPA's orbitals, r²SCAN's and not PBEsol's, were chosen here partly because they matched measured energies and volumes slightly better, in tests that may have included this crystal."]}, "notes": ["VASP calculated the energy by the RPA, with exact exchange, on r²SCAN's orbitals, for the structure that r²SCAN relaxed, and moved no atom.", "The error is judged from the changes with the k-mesh and from tests against a second program. The cohesive energy's error also has an allowance for the free atoms, which is largest, and partly a guess, for an open d shell. Both errors leave out the RPA's own error. Between two forms of one formula the elements cancel, which usually leaves an error of 0.01 to 0.025 eV per atom. The calculations went as far as 216 k-points for YAg₂, with reduced cutoffs on the finest mesh."], "structure": {"cell": {"a": 3.715, "c": 9.226}, "sites": [["Y", "2a", 0, 0, 0], ["Ag", "4e", 0, 0, 0.3291]], "relaxed_in": "r²SCAN", "starting_structure": "a calculated one from the Materials Project"}, "values": {"formation_energy_by_the_RPA_in_eV_per_atom": -0.32, "cohesive_energy_by_the_RPA_in_eV_per_atom": 3.58}, "notes_on_the_results": {"notes": ["Formation energy by the RPA: −0.32 ± 0.03 eV per atom, from hcp Y (space group P6_3/mmc) and fcc Ag (space group Fm-3m), whose energies were found beforehand. Solid Y and Ag are as r²SCAN+rVV10 relaxed them.", "r²SCAN itself gives a formation energy of −0.315 eV per atom. From the RPA's forms of the elements, without the false moments that it gives metallic Y, it would give about −0.33.", "Cohesive energy by the RPA: 3.58 ± 0.12 eV per atom, from free atoms, without zero-point motion. For comparison, it gives 4.3 ± 0.3 for hcp Y and 2.74 for fcc Ag, in eV per atom.", "r²SCAN itself gives a cohesive energy of 3.60 eV per atom. On the same structure as the RPA, exact exchange alone gives 1.0 eV per atom."], "on_the_method": {"uncertainty_of_the_calculation": {"formation energy": "0.03 eV per atom", "cohesive energy": "0.12 eV per atom"}}}, "run_times": {"this_calculation": ["Choice of k-meshes: 1 s on 4 vCPUs (AMD EPYC).", "VASP, r²SCAN ground state (3 atoms, 18×18×18 k-mesh): 3.3 min on 16 vCPUs (Intel Xeon).", "VASP, RPA@r²SCAN total energy with its ground state (3 atoms, 3×3×3 k-mesh, 460 eV cutoff, all bands, 307 eV response cutoff): 6.1 min on 32 vCPUs (AMD EPYC).", "VASP, RPA@r²SCAN total energy at reduced cutoffs with its ground state, 2 runs (3 atoms, 380 eV cutoff, bands to 182 eV, 124 eV response cutoff): 89 s (3×3×3 k-mesh) and 4.0 min (4×4×4 k-mesh) on 16 vCPUs (AMD EPYC).", "VASP, RPA@r²SCAN total energy at reduced cutoffs with its ground state (3 atoms, 6×6×6 k-mesh, 380 eV cutoff, bands to 182 eV, 124 eV response cutoff): 9.9 min on 32 vCPUs (Intel Xeon).", "Together these used 11 vCPU-hours."]}}